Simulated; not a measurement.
{"formula": "C5H6BiCl4N", "space_group": "Cc", "property": "infrared spectrum", "method": {"name": "r²SCAN+rVV10, from the harmonic vibrations at Γ and the Born charges, with the response to a field in r²SCAN", "program": "dft", "known_error": "In our tests of r²SCAN on 200 measured infrared and Raman lines of 41 crystals, half of the frequencies were within 1.6% and nine in ten within 7%, soft ones worst, but no intensity was compared with a measurement."}, "notes": ["By symmetry, the optical modes are 49A′ + 50A″, seen in both Raman and infrared spectra.", "Only a few kinds of bond are examined in naming a mode's motion, so it may also stretch others.", "The lines are at their harmonic, transverse frequencies. Stability away from Γ wasn't calculated. Intensities are areas, averaged over directions and for a mole of the formula as it's written. A relative one has the largest as 100. Brackets give the direction of the field that is absorbed. Only the main shares of the kinetic energy are given.", "Harmonic stretches of bonds to H lie several per cent above the real ones.", "r²SCAN can greatly overstate the polar distortion of a salt of Pb or Bi, and the frequencies and the static permittivity may then be well off.", "The values leave out spin–orbit coupling.", "The remaining notes are on the crystal's structure and ground state.", "Without spin–orbit coupling, the gap in r²SCAN+rVV10 of a compound of Pb, Bi or Po can be far wider than the real one, as it is in PbTe and Bi₂Te₃.", "With spin–orbit coupling a gap in r²SCAN+rVV10 is usually too narrow, so it needn't be nearer the real one than the gap without."], "caution": "Some of these results are doubtful; see the notes after them.", "structure": {"cell": {"a": 12.552, "b": 13.019, "c": 7.13, "beta": 118.15}, "sites": [["N", "4a", 0.0233, 0.1662, 0.0009], ["H", "4a", 0.0621, 0.2361, 0.0076], ["H", "4a", 0.0899, 0.0829, 0.5381], ["H", "4a", 0.1804, 0.0916, 0.0551], ["H", "4a", 0.2607, 0.4292, 0.4264], ["H", "4a", 0.3659, 0.2615, 0.4535], ["H", "4a", 0.3746, 0.4076, 0.9662], ["Bi", "4a", 0.4702, 0.0855, 0.9917], ["C", "4a", 0.037, 0.014, 0.5175], ["C", "4a", 0.0888, 0.0807, 0.028], ["C", "4a", 0.353, 0.4283, 0.454], ["C", "4a", 0.4086, 0.3353, 0.4674], ["C", "4a", 0.4174, 0.4814, 0.9776], ["Cl", "4a", 0.1033, 0.4098, 0.9301], ["Cl", "4a", 0.1093, 0.2832, 0.4515], ["Cl", "4a", 0.3275, 0.0729, 0.56], ["Cl", "4a", 0.3263, 0.2183, 0.009]], "relaxed_in": "r²SCAN+rVV10", "starting_structure": "a measured one from the Crystallography Open Database"}, "values": {"infrared_active_lines": 99, "strongest_line_cm-1": 3370, "its_intensity_km_per_mol": 921, "total_intensity_km_per_mol": 3336, "highest_polar_longitudinal_frequency_cm-1": 3378, "lines": [{"frequency_cm-1": 31, "symmetry": "A″ (∥ b)", "relative_intensity": 0, "raman_active": true, "kinetic_energy": "Bi 36%, Cl 35%, C 21%"}, {"frequency_cm-1": 37, "symmetry": "A′ (⊥ b)", "relative_intensity": 0, "raman_active": true, "kinetic_energy": "C 63%"}, {"frequency_cm-1": 43, "symmetry": "A″ (∥ b)", "relative_intensity": 0, "raman_active": true, "kinetic_energy": "C 40%, N 21%, Bi 16%"}, {"frequency_cm-1": 44, "symmetry": "A′ (⊥ b)", "relative_intensity": 0, "raman_active": true, "kinetic_energy": "C 38%, Cl 29%, Bi 22%"}, {"frequency_cm-1": 46, "symmetry": "A′ (⊥ b)", "relative_intensity": 1, "raman_active": true, "kinetic_energy": "C 47%, N 17%, Cl 16%"}, {"frequency_cm-1": 55, "symmetry": "A″ (∥ b)", "relative_intensity": 0, "raman_active": true, "kinetic_energy": "Cl 44%, Bi 30%, C 20%"}, {"frequency_cm-1": 59, "symmetry": "A′ (⊥ b)", "relative_intensity": 0, "raman_active": true, "kinetic_energy": "Bi 41%, Cl 31%, C 23%"}, {"frequency_cm-1": 64, "symmetry": "A″ (∥ b)", "relative_intensity": 0, "raman_active": true, "kinetic_energy": "Bi 38%, Cl 36%"}, {"frequency_cm-1": 65, "symmetry": "A′ (⊥ b)", "relative_intensity": 0, "raman_active": true, "kinetic_energy": "Cl 37%, C 34%, Bi 16%"}, {"frequency_cm-1": 67, "symmetry": "A″ (∥ b)", "relative_intensity": 0, "raman_active": true, "kinetic_energy": "Cl 66%"}, {"frequency_cm-1": 68, "symmetry": "A′ (⊥ b)", "relative_intensity": 0, "raman_active": true, "kinetic_energy": "Cl 72%"}, {"frequency_cm-1": 72, "symmetry": "A″ (∥ b)", "relative_intensity": 1, "raman_active": true, "kinetic_energy": "Cl 47%, C 33%"}, {"frequency_cm-1": 79, "symmetry": "A″ (∥ b)", "relative_intensity": 0, "raman_active": true, "kinetic_energy": "Cl 58%, C 25%"}, {"frequency_cm-1": 89, "symmetry": "A′ (⊥ b)", "relative_intensity": 0, "raman_active": true, "kinetic_energy": "Cl 47%, C 32%"}, {"frequency_cm-1": 92, "symmetry": "A′ (⊥ b)", "relative_intensity": 0, "raman_active": true, "kinetic_energy": "Cl 74%"}, {"frequency_cm-1": 93, "symmetry": "A″ (∥ b)", "relative_intensity": 0, "raman_active": true, "kinetic_energy": "Cl 61%, Bi 21%"}, {"frequency_cm-1": 97, "symmetry": "A′ (⊥ b)", "relative_intensity": 1, "raman_active": true, "kinetic_energy": "C 53%, Cl 28%", "motion": "turns C₅H₆N groups"}, {"frequency_cm-1": 102, "symmetry": "A″ (∥ b)", "relative_intensity": 0, "raman_active": true, "kinetic_energy": "Cl 63%, C 29%"}, {"frequency_cm-1": 103, "symmetry": "A″ (∥ b)", "relative_intensity": 0, "raman_active": true, "kinetic_energy": "C 57%, Cl 20%, H 15%", "motion": "turns C₅H₆N groups"}, {"frequency_cm-1": 109, "symmetry": "A′ (⊥ b)", "relative_intensity": 16, "raman_active": true, "kinetic_energy": "Cl 72%"}, {"frequency_cm-1": 115, "symmetry": "A″ (∥ b)", "relative_intensity": 0, "raman_active": true, "kinetic_energy": "Cl 70%", "motion": "stretches Bi–Cl"}, {"frequency_cm-1": 117, "symmetry": "A′ (⊥ b)", "relative_intensity": 14, "raman_active": true, "kinetic_energy": "Cl 80%", "motion": "stretches Bi–Cl"}, {"frequency_cm-1": 119, "symmetry": "A′ (⊥ b)", "relative_intensity": 0, "raman_active": true, "kinetic_energy": "Cl 60%, C 27%"}, {"frequency_cm-1": 121, "symmetry": "A″ (∥ b)", "relative_intensity": 0, "raman_active": true, "kinetic_energy": "Cl 77%"}, {"frequency_cm-1": 126, "symmetry": "A′ (⊥ b)", "relative_intensity": 0, "raman_active": true, "kinetic_energy": "Cl 57%, C 20%"}, {"frequency_cm-1": 128, "symmetry": "A″ (∥ b)", "relative_intensity": 0, "raman_active": true, "kinetic_energy": "Cl 61%, C 21%"}, {"frequency_cm-1": 130, "symmetry": "A″ (∥ b)", "relative_intensity": 1, "raman_active": true, "kinetic_energy": "C 51%, Cl 38%"}, {"frequency_cm-1": 131, "symmetry": "A′ (⊥ b)", "relative_intensity": 1, "raman_active": true, "kinetic_energy": "Cl 81%"}, {"frequency_cm-1": 135, "symmetry": "A″ (∥ b)", "relative_intensity": 0, "raman_active": true, "kinetic_energy": "C 46%, Cl 44%"}, {"frequency_cm-1": 142, "symmetry": "A′ (⊥ b)", "relative_intensity": 5, "raman_active": true, "kinetic_energy": "Cl 86%", "motion": "stretches Bi–Cl"}, {"frequency_cm-1": 158, "symmetry": "A″ (∥ b)", "relative_intensity": 21, "raman_active": true, "kinetic_energy": "Cl 76%, Bi 23%", "motion": "stretches Bi–Cl"}, {"frequency_cm-1": 174, "symmetry": "A″ (∥ b)", "relative_intensity": 2, "raman_active": true, "kinetic_energy": "Cl 76%, Bi 24%", "motion": "stretches Bi–Cl"}, {"frequency_cm-1": 185, "symmetry": "A′ (⊥ b)", "relative_intensity": 17, "raman_active": true, "kinetic_energy": "Cl 78%, Bi 22%", "motion": "stretches Bi–Cl"}, {"frequency_cm-1": 202, "symmetry": "A″ (∥ b)", "relative_intensity": 3, "raman_active": true, "kinetic_energy": "Cl 99%", "motion": "stretches Bi–Cl"}, {"frequency_cm-1": 204, "symmetry": "A′ (⊥ b)", "relative_intensity": 0, "raman_active": true, "kinetic_energy": "Cl 98%", "motion": "stretches Bi–Cl"}, {"frequency_cm-1": 255, "symmetry": "A′ (⊥ b)", "relative_intensity": 18, "raman_active": true, "kinetic_energy": "Cl 88%", "motion": "stretches Bi–Cl"}, {"frequency_cm-1": 261, "symmetry": "A″ (∥ b)", "relative_intensity": 0, "raman_active": true, "kinetic_energy": "Cl 89%", "motion": "stretches Bi–Cl"}, {"frequency_cm-1": 275, "symmetry": "A″ (∥ b)", "relative_intensity": 12, "raman_active": true, "kinetic_energy": "Cl 93%", "motion": "stretches Bi–Cl"}, {"frequency_cm-1": 283, "symmetry": "A′ (⊥ b)", "relative_intensity": 0, "raman_active": true, "kinetic_energy": "Cl 91%", "motion": "stretches Bi–Cl"}, {"frequency_cm-1": 394, "symmetry": "A″ (∥ b)", "relative_intensity": 0, "raman_active": true, "kinetic_energy": "C 51%, H 26%, N 23%", "motion": "bends C₅H₆N groups"}, {"frequency_cm-1": 395, "symmetry": "A′ (⊥ b)", "relative_intensity": 0, "raman_active": true, "kinetic_energy": "C 52%, H 26%, N 22%", "motion": "bends C₅H₆N groups"}, {"frequency_cm-1": 408, "symmetry": "A″ (∥ b)", "relative_intensity": 0, "raman_active": true, "kinetic_energy": "C 70%, H 30%", "motion": "bends C₅H₆N groups"}, {"frequency_cm-1": 411, "symmetry": "A′ (⊥ b)", "relative_intensity": 0, "raman_active": true, "kinetic_energy": "C 70%, H 29%", "motion": "bends C₅H₆N groups"}, {"frequency_cm-1": 618, "symmetry": "A′ (⊥ b)", "relative_intensity": 0, "raman_active": true, "kinetic_energy": "C 65%, N 26%", "motion": "bends C₅H₆N groups"}, {"frequency_cm-1": 619, "symmetry": "A″ (∥ b)", "relative_intensity": 0, "raman_active": true, "kinetic_energy": "C 64%, N 26%", "motion": "bends C₅H₆N groups"}, {"frequency_cm-1": 648, "symmetry": "A′ (⊥ b)", "relative_intensity": 0, "raman_active": true, "kinetic_energy": "C 86%", "motion": "bends C₅H₆N groups"}, {"frequency_cm-1": 649, "symmetry": "A″ (∥ b)", "relative_intensity": 0, "raman_active": true, "kinetic_energy": "C 86%", "motion": "bends C₅H₆N groups"}, {"frequency_cm-1": 691, "symmetry": "A′ (⊥ b)", "relative_intensity": 18, "raman_active": true, "kinetic_energy": "H 54%, C 30%, N 16%", "motion": "bends C₅H₆N groups"}, {"frequency_cm-1": 697, "symmetry": "A″ (∥ b)", "relative_intensity": 0, "raman_active": true, "kinetic_energy": "H 48%, C 35%, N 17%", "motion": "bends C₅H₆N groups"}, {"frequency_cm-1": 764, "symmetry": "A′ (⊥ b)", "relative_intensity": 13, "raman_active": true, "kinetic_energy": "H 57%, C 39%", "motion": "bends C₅H₆N groups"}, {"frequency_cm-1": 769, "symmetry": "A″ (∥ b)", "relative_intensity": 0, "raman_active": true, "kinetic_energy": "H 63%, C 34%", "motion": "bends C₅H₆N groups"}, {"frequency_cm-1": 892, "symmetry": "A″ (∥ b)", "relative_intensity": 0, "raman_active": true, "kinetic_energy": "H 82%", "motion": "bends C₅H₆N groups"}, {"frequency_cm-1": 893, "symmetry": "A′ (⊥ b)", "relative_intensity": 4, "raman_active": true, "kinetic_energy": "H 82%", "motion": "bends C₅H₆N groups"}, {"frequency_cm-1": 903, "symmetry": "A′ (⊥ b)", "relative_intensity": 0, "raman_active": true, "kinetic_energy": "H 80%, C 20%", "motion": "bends C₅H₆N groups"}, {"frequency_cm-1": 906, "symmetry": "A″ (∥ b)", "relative_intensity": 0, "raman_active": true, "kinetic_energy": "H 79%, C 20%", "motion": "bends C₅H₆N groups"}, {"frequency_cm-1": 1011, "symmetry": "A′ (⊥ b)", "relative_intensity": 0, "raman_active": true, "kinetic_energy": "H 77%, C 19%", "motion": "bends C₅H₆N groups"}, {"frequency_cm-1": 1012, "symmetry": "A″ (∥ b)", "relative_intensity": 0, "raman_active": true, "kinetic_energy": "H 75%, C 22%", "motion": "bends C₅H₆N groups"}, {"frequency_cm-1": 1019, "symmetry": "A″ (∥ b)", "relative_intensity": 0, "raman_active": true, "kinetic_energy": "H 72%, C 27%", "motion": "bends C₅H₆N groups"}, {"frequency_cm-1": 1020, "symmetry": "A′ (⊥ b)", "relative_intensity": 0, "raman_active": true, "kinetic_energy": "H 68%, C 29%", "motion": "bends C₅H₆N groups"}, {"frequency_cm-1": 1026, "symmetry": "A″ (∥ b)", "relative_intensity": 0, "raman_active": true, "kinetic_energy": "C 63%, N 25%", "motion": "stretches C–C symmetrically"}, {"frequency_cm-1": 1028, "symmetry": "A′ (⊥ b)", "relative_intensity": 0, "raman_active": true, "kinetic_energy": "C 60%, N 27%", "motion": "stretches C–C symmetrically"}, {"frequency_cm-1": 1048, "symmetry": "A″ (∥ b)", "relative_intensity": 0, "raman_active": true, "kinetic_energy": "C 67%, H 22%", "motion": "bends C₅H₆N groups"}, {"frequency_cm-1": 1049, "symmetry": "A′ (⊥ b)", "relative_intensity": 0, "raman_active": true, "kinetic_energy": "C 70%, H 21%", "motion": "bends C₅H₆N groups"}, {"frequency_cm-1": 1063, "symmetry": "A′ (⊥ b)", "relative_intensity": 0, "raman_active": true, "kinetic_energy": "H 75%, C 25%", "motion": "bends C₅H₆N groups"}, {"frequency_cm-1": 1063, "symmetry": "A″ (∥ b)", "relative_intensity": 0, "raman_active": true, "kinetic_energy": "H 74%, C 26%", "motion": "bends C₅H₆N groups"}, {"frequency_cm-1": 1079, "symmetry": "A″ (∥ b)", "relative_intensity": 0, "raman_active": true, "kinetic_energy": "H 55%, C 40%"}, {"frequency_cm-1": 1079, "symmetry": "A′ (⊥ b)", "relative_intensity": 0, "raman_active": true, "kinetic_energy": "H 55%, C 39%"}, {"frequency_cm-1": 1079, "symmetry": "A′ (⊥ b)", "relative_intensity": 0, "raman_active": true, "kinetic_energy": "C 51%, H 48%", "motion": "bends C₅H₆N groups"}, {"frequency_cm-1": 1080, "symmetry": "A″ (∥ b)", "relative_intensity": 0, "raman_active": true, "kinetic_energy": "C 51%, H 47%", "motion": "bends C₅H₆N groups"}, {"frequency_cm-1": 1180, "symmetry": "A′ (⊥ b)", "relative_intensity": 0, "raman_active": true, "kinetic_energy": "H 92%", "motion": "bends C₅H₆N groups"}, {"frequency_cm-1": 1181, "symmetry": "A″ (∥ b)", "relative_intensity": 1, "raman_active": true, "kinetic_energy": "H 93%", "motion": "bends C₅H₆N groups"}, {"frequency_cm-1": 1212, "symmetry": "A′ (⊥ b)", "relative_intensity": 0, "raman_active": true, "kinetic_energy": "H 82%, C 17%", "motion": "bends C₅H₆N groups"}, {"frequency_cm-1": 1213, "symmetry": "A″ (∥ b)", "relative_intensity": 0, "raman_active": true, "kinetic_energy": "H 82%, C 18%", "motion": "bends C₅H₆N groups"}, {"frequency_cm-1": 1292, "symmetry": "A′ (⊥ b)", "relative_intensity": 0, "raman_active": true, "kinetic_energy": "H 71%, N 19%", "motion": "bends C₅H₆N groups"}, {"frequency_cm-1": 1294, "symmetry": "A″ (∥ b)", "relative_intensity": 0, "raman_active": true, "kinetic_energy": "H 73%, N 18%", "motion": "bends C₅H₆N groups"}, {"frequency_cm-1": 1366, "symmetry": "A′ (⊥ b)", "relative_intensity": 1, "raman_active": true, "kinetic_energy": "C 62%, H 31%"}, {"frequency_cm-1": 1367, "symmetry": "A″ (∥ b)", "relative_intensity": 0, "raman_active": true, "kinetic_energy": "C 63%, H 30%"}, {"frequency_cm-1": 1407, "symmetry": "A′ (⊥ b)", "relative_intensity": 2, "raman_active": true, "kinetic_energy": "H 62%, C 36%", "motion": "bends C₅H₆N groups"}, {"frequency_cm-1": 1407, "symmetry": "A″ (∥ b)", "relative_intensity": 0, "raman_active": true, "kinetic_energy": "H 61%, C 37%", "motion": "bends C₅H₆N groups"}, {"frequency_cm-1": 1508, "symmetry": "A″ (∥ b)", "relative_intensity": 8, "raman_active": true, "kinetic_energy": "C 51%, H 45%"}, {"frequency_cm-1": 1508, "symmetry": "A′ (⊥ b)", "relative_intensity": 2, "raman_active": true, "kinetic_energy": "C 51%, H 45%"}, {"frequency_cm-1": 1569, "symmetry": "A′ (⊥ b)", "relative_intensity": 7, "raman_active": true, "kinetic_energy": "C 56%, H 43%", "motion": "stretches C–C"}, {"frequency_cm-1": 1570, "symmetry": "A″ (∥ b)", "relative_intensity": 3, "raman_active": true, "kinetic_energy": "C 56%, H 42%", "motion": "stretches C–C"}, {"frequency_cm-1": 1638, "symmetry": "A′ (⊥ b)", "relative_intensity": 7, "raman_active": true, "kinetic_energy": "C 45%, N 28%, H 26%"}, {"frequency_cm-1": 1639, "symmetry": "A″ (∥ b)", "relative_intensity": 3, "raman_active": true, "kinetic_energy": "C 45%, N 28%, H 26%"}, {"frequency_cm-1": 1660, "symmetry": "A″ (∥ b)", "relative_intensity": 7, "raman_active": true, "kinetic_energy": "C 81%", "motion": "stretches C–C"}, {"frequency_cm-1": 1661, "symmetry": "A′ (⊥ b)", "relative_intensity": 0, "raman_active": true, "kinetic_energy": "C 81%", "motion": "stretches C–C"}, {"frequency_cm-1": 3156, "symmetry": "A″ (∥ b)", "relative_intensity": 6, "raman_active": true, "kinetic_energy": "H 92%", "motion": "stretches C–H"}, {"frequency_cm-1": 3156, "symmetry": "A′ (⊥ b)", "relative_intensity": 0, "raman_active": true, "kinetic_energy": "H 92%", "motion": "stretches C–H"}, {"frequency_cm-1": 3181, "symmetry": "A″ (∥ b)", "relative_intensity": 8, "raman_active": true, "kinetic_energy": "H 91%", "motion": "stretches C–H"}, {"frequency_cm-1": 3182, "symmetry": "A′ (⊥ b)", "relative_intensity": 0, "raman_active": true, "kinetic_energy": "H 91%", "motion": "stretches C–H"}, {"frequency_cm-1": 3207, "symmetry": "A″ (∥ b)", "relative_intensity": 5, "raman_active": true, "kinetic_energy": "H 91%", "motion": "stretches C–H"}, {"frequency_cm-1": 3207, "symmetry": "A′ (⊥ b)", "relative_intensity": 0, "raman_active": true, "kinetic_energy": "H 91%", "motion": "stretches C–H"}, {"frequency_cm-1": 3210, "symmetry": "A″ (∥ b)", "relative_intensity": 0, "raman_active": true, "kinetic_energy": "H 91%", "motion": "stretches C–H"}, {"frequency_cm-1": 3210, "symmetry": "A′ (⊥ b)", "relative_intensity": 16, "raman_active": true, "kinetic_energy": "H 91%", "motion": "stretches C–H"}, {"frequency_cm-1": 3216, "symmetry": "A″ (∥ b)", "relative_intensity": 0, "raman_active": true, "kinetic_energy": "H 91%", "motion": "stretches C–H"}, {"frequency_cm-1": 3216, "symmetry": "A′ (⊥ b)", "relative_intensity": 4, "raman_active": true, "kinetic_energy": "H 91%", "motion": "stretches C–H"}, {"frequency_cm-1": 3370, "symmetry": "A″ (∥ b)", "relative_intensity": 100, "raman_active": true, "kinetic_energy": "H 93%", "motion": "stretches N–H"}, {"frequency_cm-1": 3372, "symmetry": "A′ (⊥ b)", "relative_intensity": 16, "raman_active": true, "kinetic_energy": "H 93%", "motion": "stretches N–H"}]}, "ground_state": {"method": "r²SCAN+rVV10", "program": "dft", "energy_above_hull_meV_per_atom": 131, "magnetic_order": "none"}, "notes_on_the_results": {"notes": ["The Born charges, as means over directions and each element's atoms, are −0.36 for N, 0.28 for H, 3.92 for Bi, 0.03 for C and −1.34 for Cl. A line's dipole needn't follow from the mean Born charges, since their principal values run from −0.86 to −0.05 for N, from 0.13 to 1.05 for H, from 3.18 to 4.74 for Bi, from −0.68 to 0.55 for C and from −2.39 to −0.52 for Cl.", "The stiffness against its softest strain is too small, or too uncertain, to tell whether the structure is mechanically stable."]}, "run_times": {"this_property": ["r²SCAN+rVV10 finite-difference Γ-point phonons with their ground state (34 atoms, 18 k-points): 19 min on 16 vCPUs (AMD EPYC).", "r²SCAN DFPT permittivity and Born charges with their ground state (34 atoms, 18 k-points, further k-points of its own for the field's response): 26 s on 16 vCPUs (AMD EPYC).", "Together these used 5.1 vCPU-hours."]}}